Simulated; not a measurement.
{"formula": "WSF4", "space_group": "Pca2_1", "property": "spin–orbit splittings at the band edges", "method": {"name": "r²SCAN with spin–orbit coupling", "program": "dft", "known_error": "In our tests on 11 semiconductors with no atom heavier than tellurium, r²SCAN's split-off energies were typically 5% under the measured ones (in Carrier and Wei, arXiv:cond-mat/0403409), while its gaps are usually too narrow, and its spin splittings have had only one test against measurement (Sakano et al., arXiv:1205.3005)."}, "notes": ["The bands, and so the gap, were made self-consistent with spin–orbit coupling, with no atom moved.", "Coordinates of k are in the reciprocal axes of the conventional cell.", "The remaining notes are on the crystal's structure and ground state.", "In our tests on five chlorides and bromides, the gap in r²SCAN with a U was up to 1.5 eV too narrow. We have tested no fluoride, whose gap may be several eV too narrow.", "With spin–orbit coupling a gap in r²SCAN+U+rVV10 is usually too narrow, so it needn't be nearer the real one than the gap without."], "caution": "The crystal's structure or ground state is in some doubt; see the notes after the results.", "values": {"r²SCAN_gap_without_the_coupling_eV": 3.28, "r²SCAN_gap_with_the_coupling_eV": 3.14, "valence_top_at": "near k = (0, 0.42, 0)", "conduction_bottom_at": "near k = (0.5, 0.5, 0.25)", "valence_spin_splitting_meV": 12, "valence_spin_splitting_coefficient_α_eV_Å": 0.06, "conduction_spin_splitting_meV": 29}, "structure": {"cell": {"a": 16.802, "b": 5.161, "c": 9.564}, "sites": [["W", "4a", 0.1241, 0.1512, 0], ["W", "4a", 0.1547, 0.4625, 0.3911], ["S", "4a", 0.0184, 0.026, 0.0934], ["S", "4a", 0.1397, 0.562, 0.6015], ["F", "4a", 0.0629, 0.5899, 0.3104], ["F", "4a", 0.0985, 0.4805, 0.9366], ["F", "4a", 0.1115, 0.1318, 0.3836], ["F", "4a", 0.115, 0.0263, 0.8203], ["F", "4a", 0.1731, 0.3351, 0.1541], ["F", "4a", 0.2128, 0.7325, 0.3174], ["F", "4a", 0.1948, 0.8905, 0.0449], ["F", "4a", 0.2442, 0.2868, 0.898]], "relaxed_in": "r²SCAN+U+rVV10 (U = 3 eV on W)", "starting_structure": "a measured one from the Crystallography Open Database"}, "ground_state": {"method": "r²SCAN+U+rVV10", "program": "dft", "energy_above_hull_meV_per_atom": 45, "magnetic_order": "none"}, "notes_on_the_results": {"notes": ["Without the coupling, neither edge is a threefold level that lies clear of the other bands, so no split-off energy is given.", "Spins at the valence edge: the band's two branches lie 12 meV apart. The edge lies 0.101 Å⁻¹ from the zone-boundary point k = (0, 0.5, 0), where time reversal makes them meet, and 1.4 meV higher than the band there. Near that point they part by 2αk, with a linear coefficient α of 0.06 eV Å along [0 1 0] and next to nothing across it. The spins keep mostly to one axis, along [1 0 0]. Their component along it makes up 97% of their squared length, with each direction of k weighted by its splitting squared. Rashba's pattern makes up 68% of the spins' squared length, with the same weights.", "Spins at the conduction edge: the band's two branches lie 29 meV apart. The edge lies 0.164 Å⁻¹ from the zone-boundary point k = (0.5, 0.5, 0), where time reversal makes them meet, and 17 meV lower than the band there. At that point another level lies only 5.4 meV away, so no one linear coefficient describes it. In the directions that were tried, a step of 0.004 Å⁻¹ parts the two levels nearest the gap as an α of up to 0.24 eV Å would, which doesn't count.", "The remaining notes are on the crystal's structure and ground state.", "Its volume ends 6% smaller and its cell's b ends 6% shorter than in the measured structure from which it began. The calculation leaves out thermal and zero-point expansion.", "The ground state's band edges weren't searched for again with spin–orbit coupling, so its gap with that may be too wide."]}, "run_times": {"this_property": ["r²SCAN single point (48 atoms, 12 k-points): 43 s on 4 vCPUs (AMD EPYC).", "r²SCAN single point (48 atoms, 60 k-points): 41 s on 16 vCPUs (AMD EPYC).", "r²SCAN single point with band energies, 2 runs (48 atoms, 12 k-points): 13 s (bands at 4 k-points) and 52 s (bands at 37 k-points) on 16 vCPUs (AMD EPYC).", "r²SCAN+SOC single point with band energies (48 atoms, 12 k-points, with a search for the band edges over many further k-points): 6.0 min on 16 vCPUs (AMD EPYC).", "Together these used 2.1 vCPU-hours."]}}